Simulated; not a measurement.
{"material": "Ru on Ga₂AsSb(110)", "family": "semiconductors under one contact", "design": {"semiconductor": "Ga2AsSb", "face": "(110)", "contact": "Ru"}, "name": "Ru on Ga₂AsSb(110)", "semiconductor": "Ga2AsSb", "semiconductor_face": "(110)", "contact": "Ru", "contact_structure": "hcp", "contact_space_group": "P6_3/mmc", "spin": "none, so any magnetic order is left out", "terminating_element": null, "segregated_element": null, "method": "Periodic cells of alternating semiconductor and contact, each with two interfaces and its own orientation of the contact, which takes the strain. The learned potential PET-MAD chose each cell's endings and arrangement. Our DFT code then relaxed all but the semiconductor's middle in r²SCAN (PAW, 480 eV). A barrier joins r²SCAN's Fermi level to the bulk's HSE06 band edges through the electrostatic potential in that middle, with spin–orbit coupling in the valence edge. It and the interface energy are means of the cell's two interfaces. The interface energy is against the bulk semiconductor and the strained contact, whose strain energy is the learned potential's, at the chemical potentials given, which are in the middle of any range that is left free, and against the pure element for any added atoms. That with no reservoir has each cell at the potentials that favour it least, of those that the two crystals allow with the difference between the two mixed elements held as given. A relaxation has settled once its forces are under 0.12 eV/Å and the next step promises under 0.03 eV, or once they are under 0.35 eV/Å and two steps have gained under 0.03 eV.", "check_against_measurements": {"summary": "The calculated electron barriers were compared with 84 published values, for cleanly laid metals and a few silicides on 16 semiconductors, and their difference between two semiconductors under one contact was 0.42 eV off (root mean square), or 0.38 eV without two partly finished cases. Diamond, SiC, GaN and ZnO were then set aside, as their barriers had been 0.6 to 1.2 eV off in separate checks of changing the contact, and on the other eleven it was 0.30 eV off, against 0.58 eV for predicting none, with barriers that were 0.16 eV too low on average, and nearly 0.4 eV on ZnS, ZnTe and CdTe. The difference between two contacts on one III–V crystal was worse than predicting none, and so was that between two nitrides or other such compounds on Si or Ge. On Ge, counting a later comparison, six of the seven contacts that were calculated under 0.35 eV measure 0.49 to 0.60. The ordered alloys, InAs, GaSb, AlSb, AlP, BP, BAs, BeTe, CdSe, the polar faces of CdS, compound contacts on any of these but Si and Ge, hole barriers, interface energies and the effect of changing the face are unchecked.", "properties": {"electron barrier": {"bar": "missed, with an error in a change of 0.42 eV, against a bar of 0.40 and 1.50 for predicting no change, once two partly finished cases are counted", "least_change_taken_as_resolved": "0.45 eV"}}, "failed": {"a barrier's change between two contacts on one III–V crystal": "an error in a change of 0.22 eV, against a bar of 0.40 and 0.17 for predicting no change", "a barrier's change between two nitrides or other such compounds on Si or Ge": "an error in a change of 0.36 eV, against a bar of 0.40 and 0.26 for predicting no change"}}, "notes": ["with one cell, the barrier is that of the arrangement found, and another search could give a different one", "arsenic's chemical potential is against its layers as r²SCAN relaxed them, which lie much further apart than in grey arsenic", "every interface is clean and at 0 K; the search lets the outer 3 to 4 Å of each crystal mix, which for a reactive metal can take up most or all of the contact, as that may be only 11 Å thick", "the search is short and can miss the lowest arrangement, and the barriers have no image lowering or band bending", "the k-mesh is shifted to leave out the zone's centre, so states at a band's very edge aren't sampled; a negative barrier means that the Fermi level lies in the band, and its size is rough", "VASP supplied the band edges' small steps from the k-mesh to the true extrema, and the spin–orbit shift", "the two mixed elements' chemical potentials differ as the energies of formation of GaAs and GaSb do, or as nearly as the contact allows", "Ga₂AsSb is an ordered crystal, which stands for the alloy with equal parts", "a parent compound's calculated gap is 0.2 to 0.4 eV too narrow, so this crystal's is probably narrower than the real alloy's"], "caution": "Some of these results are doubtful; see the notes after them.", "electron_barrier_eV": -0.04, "hole_barrier_eV": 0.46, "hse06_band_gap_eV": 0.41, "interface_energy_J_per_m2": 0.86, "interface_energy_with_no_reservoir_J_per_m2": 0.87, "values_are": "means over the cells", "cells_without_a_result": 0, "barrier_standard_error_eV": 0.14, "barrier_standard_error_is": "from the 0.14 eV by which such a contact's cells usually scatter", "chemical_potentials_against_the_elements_eV": {"Ga": -0.2, "As": -0.63, "Sb": -0.2, "Ru": 0.0}, "cells": [{"contact_face": "(0001)", "contact_strains_percent": [3.0, 0.9], "area_angstrom2": 98.6, "formula": "As25Ga54Ru105Sb28", "electron_barrier_eV": -0.04, "hole_barrier_eV": 0.46, "interface_energy_J_per_m2": 0.86, "rough_electron_barriers_at_the_semiconductors_upper_and_lower_faces_from_the_field_in_its_middle_eV": [-0.14, 0.05], "k_mesh": [4, 2, 1], "largest_force_eV_per_angstrom": 0.092, "relaxation_settled": true, "thickest_mixed_layer_angstrom": 0.0, "contact_atoms": 105, "contact_atoms_over_3.6_angstrom_from_the_semiconductors": 75, "structure_from_the_learned_potential": {"lattice_angstrom": [[-8.351, 0.0, 0.0], [-4.176, -11.811, 0.0], [-1.68, -0.885, 42.323]], "species": ["Ru", "Ru", "Ru", "Ru", "Ru", "Ru", "Ru", "Ru", "Ru", "Ru", "Ru", "Ru", "Ru", "Ru", "Ru", "Ru", "Ru", "Ru", "Ru", "Ru", "Ru", "Ru", "Ru", "Ru", "Ru", "Ru", "Ru", "Ru", "Ru", "Ru", "Ga", "Ga", "Ga", "Ga", "Ga", "Ga", "Sb", "Sb", "Sb", "Sb", "Ga", "As", "As", "As", "Ga", "As", "Ga", "Ga", "Ga", "Ga", "Ga", "Ga", "Sb", "Sb", "Sb", "Sb", "As", "Ga", "As", "Ga", "As", "Ga", "As", "Ga", "Ga", "Sb", "Ga", "Sb", "Ga", "Sb", "Ga", "Sb", "As", "Ga", "As", "Ga", "As", "Ga", "As", "Ga", "Ga", "Sb", "Ga", "Sb", "Ga", "Sb", "Ga", "Sb", "As", "Ga", "As", "Ga", "As", "Ga", "As", "Ga", "Ga", "Sb", "Ga", "Sb", "Ga", "Sb", "Ga", "Sb", "As", "As", "As", "As", "Ga", "Ga", "Ga", "Ga", "Ga", "Ga", "Sb", "Ga", "Ga", "Sb", "Sb", "Sb", "Ga", "Ga", "As", "As", "As", "As", "Ga", "Ga", "Sb", "Sb", "Sb", "Ga", "Ga", "Sb", "Ga", "Ga", "As", "Ru", "Ru", "Ru", "Ru", "Ru", "Ru", "Ru", "Ru", "Ru", "Ru", "Ru", "Ru", "Ru", "Ru", "Ru", "Ru", "Ru", "Ru", "Ru", "Ru", "Ru", "Ru", "Ru", "Ru", "Ru", "Ru", "Ru", "Ru", "Ru", "Ru", "Ru", "Ru", "Ru", "Ru", "Ru", "Ru", "Ru", "Ru", "Ru", "Ru", "Ru", "Ru", "Ru", "Ru", "Ru", "Ru", "Ru", "Ru", "Ru", "Ru", "Ru", "Ru", "Ru", "Ru", "Ru", "Ru", "Ru", "Ru", "Ru", "Ru", "Ru", "Ru", "Ru", "Ru", "Ru", "Ru", "Ru", "Ru", "Ru", "Ru", "Ru", "Ru", "Ru", "Ru", "Ru"], "cartesian_positions_angstrom": [[-5.985, -7.265, -15.93], [-4.554, -4.9, -15.931], [-7.384, -4.913, -15.932], [-5.961, -2.517, -15.917], [-8.755, -2.542, -15.918], [-3.173, -7.276, -15.882], [-7.373, -0.175, -15.887], [-1.8, -0.175, -15.882], [-4.585, -9.619, -15.875], [-4.582, -0.207, -15.871], [-8.785, -7.289, -15.865], [-7.379, -9.625, -15.869], [-3.2, -2.548, -15.868], [-10.162, -9.639, -15.853], [-10.134, -4.928, -15.857], [-5.981, -4.162, -13.905], [-4.634, -6.473, -13.855], [-5.984, -8.85, -13.852], [-7.327, -6.483, -13.839], [-1.73, -1.759, -13.834], [-7.396, -1.774, -13.834], [-8.721, -4.112, -13.845], [-7.353, -11.21, -13.806], [-3.162, -4.17, -13.792], [-10.156, -11.27, -13.783], [-4.604, -11.205, -13.778], [-11.594, -8.854, -13.754], [-8.747, -8.893, -13.74], [-4.578, -1.791, -13.68], [-10.144, -6.505, -13.678], [-6.185, -2.718, -11.89], [-3.023, -2.528, -11.872], [-8.646, -1.011, -11.778], [-8.431, -7.351, -11.792], [-3.498, -7.148, -11.788], [-4.418, -0.204, -11.682], [-5.996, -5.613, -11.698], [-10.288, -9.775, -11.666], [-6.058, -10.324, -11.653], [-9.916, -4.832, -11.599], [-6.302, -2.717, -9.458], [-8.451, -1.477, -9.333], [-4.293, -1.242, -9.305], [-4.018, -7.477, -9.346], [-2.244, -2.727, -9.456], [-8.244, -7.522, -9.322], [-6.122, -8.835, -9.401], [-10.33, -8.824, -9.167], [-8.324, -5.956, -7.326], [-4.159, -5.984, -7.31], [-8.414, -0.124, -7.275], [-4.159, -0.042, -7.202], [-6.236, -4.38, -7.409], [-2.1, -4.392, -7.391], [-6.251, -10.325, -7.28], [-10.473, -10.433, -7.198], [-8.351, -7.381, -5.22], [-10.439, -8.755, -5.22], [-4.176, -7.381, -5.22], [-6.264, -8.755, -5.22], [-4.176, -1.476, -5.22], [-6.264, -2.85, -5.22], [-8.351, -1.476, -5.22], [-2.088, -2.85, -5.22], [-8.351, -6.008, -3.132], [-10.439, -10.334, -3.132], [-4.176, -6.008, -3.132], [-6.264, -10.334, -3.132], [-4.176, -0.103, -3.132], [-6.264, -4.429, -3.132], [-8.351, -0.103, -3.132], [-2.088, -4.429, -3.132], [-8.351, -7.381, -1.044], [-10.439, -8.755, -1.044], [-4.176, -7.381, -1.044], [-6.264, -8.755, -1.044], [-4.176, -1.476, -1.044], [-6.264, -2.85, -1.044], [-8.351, -1.476, -1.044], [-2.088, -2.85, -1.044], [-8.351, -6.008, 1.044], [-10.439, -10.334, 1.044], [-4.176, -6.008, 1.044], [-6.264, -10.334, 1.044], [-4.176, -0.103, 1.044], [-6.264, -4.429, 1.044], [-8.351, -0.103, 1.044], [-2.088, -4.429, 1.044], [-8.351, -7.381, 3.132], [-10.439, -8.755, 3.132], [-4.176, -7.381, 3.132], [-6.264, -8.755, 3.132], [-4.176, -1.476, 3.132], [-6.264, -2.85, 3.132], [-8.351, -1.476, 3.132], [-2.088, -2.85, 3.132], [-8.351, -6.008, 5.22], [-10.439, -10.334, 5.22], [-4.176, -6.008, 5.22], [-6.264, -10.334, 5.22], [-4.176, -0.103, 5.22], [-6.264, -4.429, 5.22], [-8.351, -0.103, 5.22], [-2.088, -4.429, 5.22], [-8.35, -7.414, 7.292], [-4.18, -7.413, 7.293], [-8.345, -1.465, 7.317], [-4.185, -1.463, 7.319], [-6.265, -2.828, 7.278], [-6.265, -8.762, 7.288], [-2.09, -2.846, 7.306], [-10.441, -8.803, 7.362], [-4.244, -6.012, 9.33], [-8.294, -6.015, 9.329], [-2.092, -4.553, 9.316], [-8.325, -0.071, 9.389], [-4.214, -0.069, 9.392], [-6.269, -10.383, 9.35], [-6.269, -4.392, 9.368], [-10.446, -10.272, 9.576], [-2.086, -2.912, 11.282], [-6.262, -8.787, 11.38], [-4.121, -1.522, 11.412], [-8.405, -1.519, 11.412], [-8.256, -7.327, 11.434], [-4.272, -7.322, 11.437], [-6.264, -2.799, 11.435], [-10.442, -8.536, 11.642], [-10.445, -11.288, 13.742], [-6.272, -4.143, 13.732], [-6.265, -10.082, 13.765], [-4.785, -6.652, 13.806], [-7.751, -6.663, 13.806], [-2.096, -3.727, 13.816], [-8.792, -1.064, 13.838], [-3.747, -1.062, 13.838], [-10.446, -8.174, 14.131], [-2.093, -0.246, 15.616], [-6.27, -7.412, 15.783], [-9.024, -2.684, 15.806], [-3.515, -2.683, 15.804], [-4.858, -5.002, 15.844], [-7.681, -5.002, 15.843], [-9.011, -7.361, 15.862], [-3.529, -7.36, 15.861], [-7.623, -0.28, 15.893], [-4.916, -0.28, 15.893], [-10.444, -9.781, 15.91], [-6.27, -2.646, 15.913], [-7.67, -9.723, 15.933], [-4.868, -9.724, 15.935], [-2.092, -5.07, 15.96], [-6.267, -5.804, 17.896], [-6.268, -10.545, 17.919], [-3.446, -1.07, 17.913], [-0.737, -1.07, 17.915], [-4.874, -3.417, 17.932], [-7.661, -3.419, 17.934], [-2.092, -3.415, 17.934], [-7.654, -8.139, 17.958], [-4.882, -8.137, 17.958], [-3.506, -5.805, 17.971], [-9.028, -5.806, 17.973], [-6.268, -1.055, 17.983], [-9.048, -10.515, 17.991], [-11.838, -10.516, 17.99], [-10.443, -8.14, 17.999], [-9.044, -7.38, 20.089], [-3.489, -7.38, 20.086], [-10.442, -9.736, 20.089], [-6.265, -7.365, 20.083], [-4.888, -9.737, 20.083], [-7.678, -0.298, 20.077], [-7.643, -9.737, 20.084], [-2.09, -0.294, 20.07], [-9.051, -2.646, 20.062], [-4.854, -0.297, 20.078], [-3.481, -2.645, 20.061], [-2.09, -5.007, 20.073], [-6.265, -2.652, 20.079], [-4.886, -5.009, 20.072], [-7.644, -5.01, 20.074], [-9.047, -5.788, 22.186], [-3.485, -5.79, 22.183], [-10.446, -8.157, 22.202], [-6.26, -5.787, 22.193], [-4.873, -8.156, 22.197], [-11.838, -10.518, 22.195], [-7.654, -8.153, 22.197], [-6.263, -10.517, 22.195], [-0.701, -1.066, 22.195], [-9.049, -10.516, 22.194], [-3.479, -1.066, 22.196], [-2.092, -3.424, 22.181], [-6.265, -1.062, 22.19], [-4.869, -3.426, 22.184], [-7.658, -3.425, 22.185], [-9.065, -7.384, 24.299], [-3.477, -7.374, 24.312], [-10.449, -9.744, 24.319], [-6.251, -7.38, 24.305], [-4.87, -9.743, 24.319], [-7.652, -0.288, 24.318], [-7.658, -9.744, 24.303], [-2.089, -0.284, 24.309], [-9.048, -2.648, 24.299], [-4.877, -0.288, 24.312], [-3.488, -2.65, 24.304], [-2.1, -5.014, 24.289], [-6.253, -2.651, 24.303], [-4.851, -5.007, 24.305], [-7.654, -5.008, 24.3]]}, "structure_relaxed_in_r2scan": {"lattice_angstrom": [[-8.351, 0.0, 0.0], [-4.176, -11.811, 0.0], [-1.692, -0.863, 42.283]], "species": ["Ru", "Ru", "Ru", "Ru", "Ru", "Ru", "Ru", "Ru", "Ru", "Ru", "Ru", "Ru", "Ru", "Ru", "Ru", "Ru", "Ru", "Ru", "Ru", "Ru", "Ru", "Ru", "Ru", "Ru", "Ru", "Ru", "Ru", "Ru", "Ru", "Ru", "Ga", "Ga", "Ga", "Ga", "Ga", "Ga", "Sb", "Sb", "Sb", "Sb", "Ga", "As", "As", "As", "Ga", "As", "Ga", "Ga", "Ga", "Ga", "Ga", "Ga", "Sb", "Sb", "Sb", "Sb", "As", "Ga", "As", "Ga", "As", "Ga", "As", "Ga", "Ga", "Sb", "Ga", "Sb", "Ga", "Sb", "Ga", "Sb", "As", "Ga", "As", "Ga", "As", "Ga", "As", "Ga", "Ga", "Sb", "Ga", "Sb", "Ga", "Sb", "Ga", "Sb", "As", "Ga", "As", "Ga", "As", "Ga", "As", "Ga", "Ga", "Sb", "Ga", "Sb", "Ga", "Sb", "Ga", "Sb", "As", "As", "As", "As", "Ga", "Ga", "Ga", "Ga", "Ga", "Ga", "Sb", "Ga", "Ga", "Sb", "Sb", "Sb", "Ga", "Ga", "As", "As", "As", "As", "Ga", "Ga", "Sb", "Sb", "Sb", "Ga", "Ga", "Sb", "Ga", "Ga", "As", "Ru", "Ru", "Ru", "Ru", "Ru", "Ru", "Ru", "Ru", "Ru", "Ru", "Ru", "Ru", "Ru", "Ru", "Ru", "Ru", "Ru", "Ru", "Ru", "Ru", "Ru", "Ru", "Ru", "Ru", "Ru", "Ru", "Ru", "Ru", "Ru", "Ru", "Ru", "Ru", "Ru", "Ru", "Ru", "Ru", "Ru", "Ru", "Ru", "Ru", "Ru", "Ru", "Ru", "Ru", "Ru", "Ru", "Ru", "Ru", "Ru", "Ru", "Ru", "Ru", "Ru", "Ru", "Ru", "Ru", "Ru", "Ru", "Ru", "Ru", "Ru", "Ru", "Ru", "Ru", "Ru", "Ru", "Ru", "Ru", "Ru", "Ru", "Ru", "Ru", "Ru", "Ru", "Ru"], "cartesian_positions_angstrom": [[-5.973, -7.295, -15.936], [-4.55, -4.924, -15.929], [-7.376, -4.933, -15.933], [-5.954, -2.548, -15.91], [-8.741, -2.574, -15.908], [-3.172, -7.298, -15.898], [-7.358, -0.206, -15.882], [-1.791, -0.204, -15.883], [-4.574, -9.652, -15.874], [-4.566, -0.226, -15.872], [-8.77, -7.317, -15.871], [-7.362, -9.651, -15.87], [-3.181, -2.575, -15.873], [-10.148, -9.668, -15.868], [-10.124, -4.953, -15.88], [-5.975, -4.186, -13.919], [-4.626, -6.49, -13.882], [-5.969, -8.879, -13.858], [-7.318, -6.499, -13.874], [-1.732, -1.797, -13.848], [-7.385, -1.794, -13.839], [-8.757, -4.158, -13.849], [-7.337, -11.226, -13.817], [-3.14, -4.193, -13.831], [-10.14, -11.278, -13.812], [-4.602, -11.227, -13.809], [-11.558, -8.873, -13.778], [-8.756, -8.909, -13.776], [-4.57, -1.818, -13.715], [-10.126, -6.517, -13.764], [-6.177, -2.759, -11.874], [-2.986, -2.605, -11.856], [-8.657, -1.052, -11.792], [-8.376, -7.408, -11.812], [-3.501, -7.173, -11.812], [-4.403, -0.269, -11.699], [-5.989, -5.642, -11.726], [-10.286, -9.801, -11.675], [-6.03, -10.323, -11.67], [-9.943, -4.938, -11.579], [-6.32, -2.692, -9.457], [-8.491, -1.465, -9.33], [-4.338, -1.167, -9.265], [-4.002, -7.49, -9.358], [-2.319, -2.664, -9.449], [-8.246, -7.533, -9.329], [-6.11, -8.837, -9.393], [-10.314, -8.854, -9.167], [-8.33, -5.948, -7.335], [-4.16, -5.993, -7.314], [-8.422, -0.128, -7.28], [-4.17, -0.006, -7.163], [-6.235, -4.378, -7.413], [-2.117, -4.378, -7.412], [-6.248, -10.319, -7.27], [-10.491, -10.429, -7.178], [-8.351, -7.381, -5.22], [-10.439, -8.755, -5.22], [-4.176, -7.381, -5.22], [-6.264, -8.755, -5.22], [-4.176, -1.476, -5.22], [-6.264, -2.85, -5.22], [-8.351, -1.476, -5.22], [-2.088, -2.85, -5.22], [-8.351, -6.008, -3.132], [-10.439, -10.334, -3.132], [-4.176, -6.008, -3.132], [-6.264, -10.334, -3.132], [-4.176, -0.103, -3.132], [-6.264, -4.429, -3.132], [-8.351, -0.103, -3.132], [-2.088, -4.429, -3.132], [-8.351, -7.381, -1.044], [-10.439, -8.755, -1.044], [-4.176, -7.381, -1.044], [-6.264, -8.755, -1.044], [-4.176, -1.476, -1.044], [-6.264, -2.85, -1.044], [-8.351, -1.476, -1.044], [-2.088, -2.85, -1.044], [-8.351, -6.008, 1.044], [-10.439, -10.334, 1.044], [-4.176, -6.008, 1.044], [-6.264, -10.334, 1.044], [-4.176, -0.103, 1.044], [-6.264, -4.429, 1.044], [-8.351, -0.103, 1.044], [-2.088, -4.429, 1.044], [-8.351, -7.381, 3.132], [-10.439, -8.755, 3.132], [-4.176, -7.381, 3.132], [-6.264, -8.755, 3.132], [-4.176, -1.476, 3.132], [-6.264, -2.85, 3.132], [-8.351, -1.476, 3.132], [-2.088, -2.85, 3.132], [-8.351, -6.008, 5.22], [-10.439, -10.334, 5.22], [-4.176, -6.008, 5.22], [-6.264, -10.334, 5.22], [-4.176, -0.103, 5.22], [-6.264, -4.429, 5.22], [-8.351, -0.103, 5.22], [-2.088, -4.429, 5.22], [-8.346, -7.409, 7.287], [-4.183, -7.41, 7.287], [-8.343, -1.457, 7.315], [-4.185, -1.457, 7.316], [-6.264, -2.821, 7.282], [-6.264, -8.765, 7.295], [-2.088, -2.843, 7.317], [-10.44, -8.795, 7.372], [-4.253, -6.013, 9.332], [-8.278, -6.013, 9.332], [-2.09, -4.562, 9.316], [-8.314, -0.07, 9.4], [-4.216, -0.071, 9.402], [-6.265, -10.389, 9.35], [-6.265, -4.374, 9.374], [-10.441, -10.252, 9.591], [-2.089, -2.914, 11.277], [-6.267, -8.81, 11.388], [-4.114, -1.514, 11.426], [-8.415, -1.514, 11.424], [-8.234, -7.305, 11.447], [-4.3, -7.305, 11.447], [-6.265, -2.79, 11.453], [-10.443, -8.463, 11.613], [-10.438, -11.306, 13.775], [-6.262, -4.129, 13.747], [-6.265, -10.108, 13.764], [-4.792, -6.641, 13.832], [-7.741, -6.645, 13.833], [-2.09, -3.739, 13.801], [-8.801, -1.072, 13.866], [-3.728, -1.072, 13.87], [-10.442, -8.204, 14.109], [-2.084, -0.246, 15.71], [-6.263, -7.412, 15.831], [-9.047, -2.684, 15.838], [-3.482, -2.684, 15.839], [-4.872, -5.005, 15.889], [-7.654, -5.006, 15.886], [-9.02, -7.37, 15.859], [-3.512, -7.368, 15.857], [-7.616, -0.282, 15.921], [-4.913, -0.285, 15.928], [-10.436, -9.784, 15.922], [-6.264, -2.661, 15.924], [-7.65, -9.74, 15.938], [-4.88, -9.746, 15.938], [-2.085, -5.047, 15.967], [-6.263, -5.809, 17.926], [-6.266, -10.538, 17.951], [-3.449, -1.075, 17.925], [-0.728, -1.074, 17.927], [-4.87, -3.424, 17.931], [-7.659, -3.427, 17.93], [-2.09, -3.433, 17.952], [-7.661, -8.153, 17.944], [-4.868, -8.156, 17.937], [-3.496, -5.815, 17.965], [-9.03, -5.81, 17.966], [-6.266, -1.07, 17.981], [-9.036, -10.522, 17.986], [-11.838, -10.522, 17.98], [-10.441, -8.148, 17.995], [-9.042, -7.369, 20.051], [-3.493, -7.373, 20.049], [-10.443, -9.732, 20.054], [-6.264, -7.367, 20.036], [-4.88, -9.735, 20.06], [-7.68, -0.294, 20.046], [-7.648, -9.729, 20.06], [-2.09, -0.288, 20.041], [-9.05, -2.643, 20.037], [-4.854, -0.298, 20.049], [-3.484, -2.638, 20.035], [-2.09, -5.01, 20.05], [-6.264, -2.654, 20.05], [-4.878, -5.002, 20.037], [-7.651, -5.007, 20.043], [-9.049, -5.8, 22.165], [-3.483, -5.804, 22.16], [-10.449, -8.165, 22.188], [-6.262, -5.801, 22.182], [-4.881, -8.165, 22.167], [-11.838, -10.529, 22.164], [-7.658, -8.162, 22.168], [-6.264, -10.53, 22.182], [-0.702, -1.078, 22.181], [-9.048, -10.526, 22.165], [-3.483, -1.078, 22.174], [-2.094, -3.437, 22.168], [-6.269, -1.075, 22.174], [-4.872, -3.436, 22.169], [-7.66, -3.434, 22.167], [-9.07, -7.383, 24.288], [-3.479, -7.373, 24.294], [-10.45, -9.738, 24.3], [-6.253, -7.375, 24.294], [-4.871, -9.738, 24.316], [-7.652, -0.284, 24.311], [-7.657, -9.739, 24.3], [-2.091, -0.28, 24.302], [-9.051, -2.643, 24.3], [-4.881, -0.28, 24.302], [-3.485, -2.642, 24.301], [-2.099, -5.002, 24.283], [-6.256, -2.642, 24.306], [-4.861, -5.007, 24.288], [-7.652, -5.001, 24.291]]}}], "notes_on_the_results": {"notes": ["at electron barriers under 0.19 eV the Fermi level is inside r²SCAN's own conduction band, whose electrons may hold the barrier up"]}, "run_times": ["structure search with the learned potential PET-MAD, 3 runs (166 to 212 atoms): 711 to 1,314 s each on 16 vCPUs (AMD EPYC).", "r²SCAN relaxation in our DFT code (212 atoms): 379 s on 60 vCPUs (Intel Xeon).", "r²SCAN single point in our DFT code (212 atoms): 1,344 s on 60 vCPUs (Intel Xeon)."]}